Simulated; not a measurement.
{"formula": "Mg2Zr3TaN6", "space_group": "C2/m", "property": "relaxed structure and formation energy", "method": {"name": "r²SCAN", "program": "dft", "known_error": "On compounds other than oxides and halides in our tests, it missed measured formation enthalpies by 0.06 eV per atom and volumes by 1.6% on average. Its competing phases and elements may have used any of our builds. Put on one zero, their energies agreed within 0.13 meV per atom in nine of ten, but about one magnetic run in fifty ended in another state."}, "notes": ["A learned potential took the relaxation's first steps, and DFT finished it. No distortion of lower symmetry was looked for, except any that an order of spins or orbitals brings, so the crystal may be unstable against one.", "The values with spin–orbit coupling rest on a further run, with no atom moved. All the others leave it out.", "The hull is built from a list of measured and predicted phases of these elements, in the same method. Most of those were relaxed by a learned potential and then loosely by DFT, which in a few left the potential's cell as it was.", "In our tests the cohesive energies of 22 transition metals missed by 0.4 eV per atom on average, and a compound carries its elements' errors in proportion.", "The states at the Fermi level are averaged over about 0.1 eV.", "A label such as Zr1 counts that element's sites, in the structure's order.", "The formation energy is relative to hcp Mg, ω-Zr (lower in r²SCAN than its usual form), bcc Ta and N₂ molecules.", "Our list of phases has no other structure of this formula, so none was compared."], "structure": {"cell": {"a": 5.497, "b": 9.517, "c": 5.454, "beta": 109.68}, "sites": [["Mg", "4g", 0, 0.1663, 0], ["Zr", "2c", 0, 0, 0.5], ["Zr", "4h", 0, 0.3288, 0.5], ["Ta", "2b", 0, 0.5, 0], ["N", "4i", 0.2556, 0, 0.2461], ["N", "8j", 0.2434, 0.3363, 0.2392]], "relaxed_in": "r²SCAN", "before_relaxation": {"source": "a calculated one from the Alexandria database", "space_group": "C2/m", "cell": {"a": 5.538, "b": 9.572, "c": 5.492, "beta": 109.65}, "sites": [["Mg", "4g", 0, 0.1663, 0], ["Zr", "2c", 0, 0, 0.5], ["Zr", "4h", 0, 0.3288, 0.5], ["Ta", "2b", 0, 0.5, 0], ["N", "4i", 0.2554, 0, 0.2447], ["N", "8j", 0.2429, 0.3365, 0.2378]]}}, "values": {"formation_energy_eV_per_atom": -1.594, "energy_above_hull_meV_per_atom": 69, "cohesive_energy_eV_per_atom": 6.36, "band_gap_eV": 0.0, "states_at_fermi_level_per_eV_per_atom": 0.28, "unenhanced_sommerfeld_coefficient_mJ_per_K2_per_mol_of_atoms": 0.65, "density_g_per_cm3": 7.26, "volume_Å3_per_atom": 11.19, "magnetic_order": "none", "formation_energy_with_spin_orbit_eV_per_atom": -1.593, "band_gap_with_spin_orbit_eV": 0.0, "states_at_fermi_level_with_spin_orbit_per_eV_per_atom": 0.28, "dimensions_of_bonding": 3, "is_polar": false, "nearest_neighbours_Å": {"Ta–N": 2.18, "Mg–N": 2.22, "Zr–N": 2.26}, "neighbours": {"Mg": "6 N (4 at 2.22 and 2 at 2.24 Å) [MgN₆ octahedron]", "Zr1": "6 N (4 at 2.26 and 2 at 2.28 Å), 6 Zr (2 at 3.13 and 4 at 3.20 Å), 4 Mg at 3.15 Å and 2 Ta at 3.15 Å [ZrN₆ octahedron]", "Zr2": "6 N at 2.26 Å, 6 Zr (3 at 3.13, 2 at 3.20 and 1 at 3.26 Å), 4 Mg (2 at 3.13 and 2 at 3.15 Å) and 2 Ta at 3.18 Å [ZrN₆ octahedron]", "Ta": "6 N (4 at 2.18 and 2 at 2.20 Å), 6 Zr (2 at 3.15 and 4 at 3.18 Å) and 6 Mg (4 at 3.17 and 2 at 3.18 Å) [TaN₆ octahedron]", "N1": "1 Ta at 2.20 Å, 2 Mg at 2.24 Å and 3 Zr (2 at 2.26 and 1 at 2.28 Å)", "N2": "1 Ta at 2.18 Å, 2 Mg at 2.22 Å and 3 Zr at 2.26 Å"}, "shortest_distances_of_other_pairs_Å": {"Mg–Mg": 3.17}, "lowest_mixture_of_other_formulas": [{"formula": "MgZr3N4", "space_group": "Pm-3m", "share_of_atoms": 0.667, "formation_energy_eV_per_atom": -1.813, "structure_is_from": "our own calculations"}, {"formula": "Mg2TaN3", "space_group": "C2/m", "share_of_atoms": 0.167, "formation_energy_eV_per_atom": -1.323, "structure_is_by_analogy": true}, {"formula": "MgTa2N3", "space_group": "P6_3/mcm", "share_of_atoms": 0.167, "formation_energy_eV_per_atom": -1.404, "structure_is_from": "the Materials Project"}], "energy_above_that_mixture_meV_per_atom": 69}, "notes_on_the_results": {"notes": ["Through its 6 N, Mg shares edges with 3 Mg, 6 Zr and 3 Ta, and corners with 6 Zr. Through its 6 N, each Zr shares edges with 4 Mg, 6 Zr and 2 Ta, and corners with 4 Mg and 2 Ta. Through its 6 N, Ta shares edges with 6 Mg and 6 Zr, and corners with 6 Zr.", "No lower state came from starting with parallel spins."]}, "run_times": {"relaxation_and_ground_state": ["The learned potential PET-MAD, first guess at the structure, which DFT may not use (12 atoms): 15 s on 4 vCPUs (AMD EPYC).", "r²SCAN single point, 2 runs (12 atoms): 14 s (294 k-points, light settings) and 15 s (80 k-points, spin-polarised) on 4 vCPUs (AMD EPYC).", "r²SCAN single point, 3 runs (12 atoms): from 4 s (294 k-points, spin-polarised, light settings) to 13 s (9×9×9 k-mesh) on 16 vCPUs (AMD EPYC), summing to 27 s.", "r²SCAN relaxation, 2 runs (12 atoms): 13 s (288 k-points, 6 steps) and 16 s (9×9×9 k-mesh, 4 steps) on 16 vCPUs (AMD EPYC).", "r²SCAN single point with band energies (12 atoms, 7×7×7 k-mesh, bands at 476 k-points): 11 s on 16 vCPUs (AMD EPYC).", "r²SCAN single point with density of states (12 atoms, 135 k-points, 1,080-point k-mesh for the density of states): 9 s on 16 vCPUs (AMD EPYC).", "r²SCAN+SOC single point with density of states (12 atoms, 135 k-points, 1,080-point k-mesh for the density of states): 29 s on 16 vCPUs (AMD EPYC).", "Together these used 31 vCPU-minutes."]}}